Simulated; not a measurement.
{"title": "Selective deposition: Ru(dmbd)(CO)₃ [tricarbonyl(2,3-dimethylbutadiene)ruthenium] on a layer of the inhibitor hexyne [3-hexyne] on bare Ru(0001)", "layer": {"each_molecule_binds_by": "hexyne → C₆H₉* + ½ H₂", "molecules_in_the_full_cell": 5, "molecules_per_nm2": 3.2, "note": "The layer is taken as given here, whether or not it would form and last at a process's temperature."}, "notation": "A star marks what is bound to the surface, and an inhibitor's group is written as its formula in square brackets.", "series": [{"series": "Selective deposition: Ru(dmbd)(CO)₃ [tricarbonyl(2,3-dimethylbutadiene)ruthenium] on a layer of hexyne [3-hexyne] on each surface", "what_changes": "the surface"}, {"series": "Selective deposition: each precursor on a layer of hexyne [3-hexyne] on bare Ru(0001)", "what_changes": "the precursor"}, {"series": "Selective deposition: Ru(dmbd)(CO)₃ [tricarbonyl(2,3-dimethylbutadiene)ruthenium] on a layer of each inhibitor on bare Ru(0001)", "what_changes": "the inhibitor"}], "method": {"slab": "The slab was cut from the bulk crystal, with 4 atomic layers. The lowest 2 are held at the bulk's places. Its pattern was then repeated in a wider cell. Learned potentials proposed the layer's packing. For this record DFT relaxed all but the 50 held atoms of the slab's 175 (Ru₁₀₀C₃₀H₄₅), in a periodic cell of 13.49 by 13.49 Å at 120° (1.57 nm²) that is 30 Å high. Those atoms and that height are the full layer's.", "dft": "Plane-wave PAW DFT, with a cutoff of 540 eV (around which the plane waves fade out), a 2×2 mesh of k-points shifted from Γ by 0.5 and 0.5 of a step, Gaussian smearing of 0.2 eV and a dipole correction. Each gas is one molecule in a box, at the same cutoff. Structures were converged on r²SCAN+rVV10's own forces, to 0.05 eV/Å, or at worst 0.1, unless a doubt says otherwise, by our optimiser, in which a learned potential only chooses the next point. Each energy is then a single point with a search for lower electronic states, magnetic ones included. The values in optB88-vdW and rev-vdW-DF2 are such single points on r²SCAN+rVV10's structures, and not those methods' own minima or saddles. The values on a finer k-mesh are single points on the same structures.", "search": "The structures were proposed by the potential PET-MAD (PET-MAD-S 1.6, learned from r²SCAN without spin), with D3(BJ) added. For binding, the whole precursor was dropped on the layer from up to 30 starts, and the lowest were briefly annealed with the layer. A reaction's own start counts as bound too, unless the potential's way in to it has a hump that would hinder it. A lower start behind such a hump is noted, or listed as a reaction if it binds by over 1.8 eV. Each search's energies count from the lowest, in DFT, of a few forms of the layer alone, among them any lower one that it had itself made. These reactions were searched, unless a note says otherwise: the sort that is fastest on the clean face and up to two others, at the roomiest places that the layer leaves, and the likeliest of a few sorts of attack on the inhibitor. For each, the precursor was lowered into the layer from up to 30 starts, held with its bonds half made, and annealed. The lowest structures were climbed to saddles, or scanned along those bonds. Where the top was low, the precursor was also drawn back out by stages, to look for a higher point on its way in. DFT then converged the best path's top and its products, but didn't follow the path between them. A saddle has a negative curvature in DFT along the reacting bonds, and may have soft unstable motions besides. Where none was reached, the top is a structure that springs held, without the springs' energy, which can lie above or below the true saddle. Where the way in has a top too, the values are for the one whose free energy at 500 K is estimated to be higher, and each rate takes whichever is higher by its own method and temperature. A second learned potential also annealed some of the best structures, and its structure is used where DFT found that clearly lower. A lower pose or path, or another reaction altogether, may exist.", "states": "All of these are r²SCAN+rVV10's, unless a key names another method. An atom's number is its place in the cell, and a bonded neighbour is any atom within about 1.3 times the sum of the covalent radii, which at a saddle can be a mere contact. Energies count from the surface before the step, with any arriving gas far away. Atoms' moments are Hirshfeld's. The dipole is the whole cell's, and is positive where its positive end is on top. The room above a site is the mean distance to the inhibitors' nearest heavy atom from points 1.5, 3 and 4.5 Å above it, each counted up to 6 Å. Positions are those of the precursor and the atoms that hold it, with the vacuum along +z.", "rates": "Rates are by transition-state theory, from each named method's energies on r²SCAN+rVV10's structures, with a value for each temperature. The spread is the range of the methods' logarithms. rev-vdW-DF2 and optB88-vdW are close kin, so their agreement shows little. Gases are ideal, with their translation, rigid rotation, symmetry number and spin. Estimated vibrations come from a rule of ours, which turns a gas's rigid motions into soft vibrations and is fitted to calculated ones, so their prefactors are only typical ones. On 919 calculated states, most of them outside that fit, it misses the free energy's thermal part by 12% on average (about 13-fold in a rate at 280 °C), and by far more with bulky ligands, so it's shifted to match a like calculated state where there is one. For a bulky precursor that is bonded or reacting on an insulator's layer, that shift instead comes from fits of ours to how tightly its structure is held, made on about 4,000 calculated states. With each face left out in turn, they miss those states' thermal part by 5% on average (about threefold in a rate at 250 °C). They're less sure in the most crowded states, and at a top that is no saddle. On a conductor's layer the same fits are used, and are less sure, since they were made on insulators. They're corrected there by half of their mean miss on the clean face, for that precursor or else for others. Every site is taken to cover 0.2 nm², to match the calculated one, to ignore its neighbours and to trap each molecule that strikes it while it's empty. Desorption follows from that by detailed balance. “At once” marks a constant over kT/h, about 10¹³ s⁻¹, where this theory fails and no spread is given. A reaction's rate is how fast an unreacted site is converted for good, if that were its only reaction. A product can fall back until its by-product leaves, or until a further step uses it up, which is assumed to take a second. Only the time that a site spends unreacted is counted, so a rate can exceed that step's. An H atom that splits off an arriving molecule on a metal is assumed not to return. The rate includes the wait for a molecule, so it can't exceed the collisions, and methods that all reach that limit may still differ on the barrier. Tunnelling, other conformers and a weakly bound molecule's free gliding are left out, so the spread isn't the whole error. These are single steps on an ideal face, and not rates of growth."}, "known_errors": ["This method's transition states missed our check against measurements: r²SCAN+rVV10 put 18 of 19, mostly of small molecules on silicon and metals, lower against the gas than experiments do, and was off by 0.38 eV on average (76% of their mean size, or 3.7 decades in a rate at 250 °C), and rev-vdW-DF2 by 0.30 eV (59%). A second check judged r²SCAN+rVV10's mean errors by pass marks that we fixed beforehand. Its measurements are mostly of small molecules, and its desorptions mostly of weakly bound ones, near 200 K. The 55 free-energy barriers to desorption from metals were 22% off, mostly too high, which passes, but is no better than guessing one value for all (rev-vdW-DF2 was 30% off, mostly too low, and misses). Without Au and Ag r²SCAN+rVV10's error is 32%, which would miss. The 31 on bare oxides and graphite were 18% off, which passes (rev-vdW-DF2 was 29% off, and misses). The 20 prefactors of desorption were 1.5 decades off, mostly too high, which only just passes, but is no better than guessing one value for all. The 16 free-energy barriers to a first reaction on metals were 26% off, mostly too low, which misses (rev-vdW-DF2 was 26% off, mostly too low, and misses). The 14 free-energy barriers to a layer's decomposition on metals were 51% off, mostly too high, which misses, and is no better than guessing one value for all (rev-vdW-DF2 was 50% off, and misses). The worst was four times too high, in a perfect layer that left its fragments no free site, and 3 more layers gave no value. The 10 chances that a precursor reacts at a collision were 4.2 decades off, too high in 8, which misses, and is no better than guessing one value for all (rev-vdW-DF2 was 4.0 decades off, too high in 8, and misses). About half of those references are our estimates from the dose that saturates a face, whereas the calculation is for its best site. The 12 chances that H₂ or CH₄ reacts at a collision with a metal were 1.6 decades off, too high in 12, which passes (rev-vdW-DF2 was 1.0 decades off, too high in 10, and passes). The 43 full layers' densities were 27% off, which misses. On metals the outcome was right for 42 of 43 molecules that react on heating, and 18 of 27 that leave whole, which misses. Another 5 of its slowest cases hadn't ended. No rate was checked for a precursor of Mo, Ru or Hf, on a native oxide, or for any precursor on a layer.", "The layer is one packing in a small periodic cell, on an ideal slab, and a missing molecule repeats in every cell. A real layer has a range of gaps, and boundaries and dirt, and can spread aside to make room. A co-reactant can also change it, as by hydrolysing a silane's remaining ligands. So these numbers don't say whether a real film grows. No barrier in a layer has been checked against a measurement.", "Forty cases on layers were searched again, from another seed and with twice the effort. In r²SCAN+rVV10, 76 bound states moved by 0.06 eV on average (5% of the binding), and three were lower by 0.2 to 0.9 eV. 126 reactions' tops moved by 0.15 eV (13% of their mean distance from the gas's level): 12 were lower by 0.2 to 1.3 eV, and 14 higher by 0.2 to 1.0. So the fastest rate at 250 °C moved over a hundredfold on 17 of 75 faces. Both searches share their potentials and their rules for sites, and can miss the same path.", "Outside the rates, energies are electronic ones, extrapolated to no smearing, with no zero-point, thermal or entropy terms and no spin–orbit coupling. They hold for this slab and coverage, and the slab's size wasn't varied for this case.", "These are calculated steps on ideal slabs, and no forecast of whether or where a film grows, even where the methods agree. A rule that we built on such steps called 22 of 50 published cases of selective deposition rightly (44%), where always saying “no selectivity” gets 25."], "on_the_full_layer": {"the_layer_alone": {"room_above_the_roomiest_site_Å": 2.4, "work_function_eV": 3.4, "dipole_e_Å": 1.52}, "binding": {"value": {"quantity": "adsorption energy of the whole precursor, which is negative where it binds", "eV": {"r²SCAN+rVV10": -0.5, "optB88-vdW": -0.57, "rev-vdW-DF2": -0.37, "r²SCAN+rVV10 on a finer k-mesh": -0.49}, "agreement": "The slab's 3 methods with dispersion agree on the sign, and span 0.20 eV, or 40% of r²SCAN+rVV10's value."}, "held_by": "no bond or hydrogen bond, going by distances", "shortest_distances_Å": {"its O to an inhibitor's H": 2.54}, "height_of_its_Ru_above_the_undisturbed_layer's_highest_heavy_atom_Å": 2.8, "bader_charge_of_the_bound_molecule_e": -0.01}, "reactions": [{"sort": "scission of its Ru–CO bond", "equation": "Ru(dmbd)(CO)₃ → Ru(dmbd)(CO)₂* + CO*", "outcome": "DFT converged a saddle, which in the learned potential leads from the whole precursor to the products. On the way in between the inhibitors, the potential found no hump that lay above both its own top of the reaction and a level 1.1 eV under the gas.", "values": [{"quantity": "energy of the saddle, from the layer and the gas apart", "eV": {"r²SCAN+rVV10": 1.4, "optB88-vdW": 1.25, "rev-vdW-DF2": 1.59, "r²SCAN+rVV10 on a finer k-mesh": 1.41}, "agreement": "The slab's 3 methods with dispersion agree on the sign, and span 0.34 eV, or 24% of r²SCAN+rVV10's value."}, {"quantity": "barrier, from the bound precursor to the saddle", "eV": {"r²SCAN+rVV10": 1.9, "optB88-vdW": 1.82, "rev-vdW-DF2": 1.97, "r²SCAN+rVV10 on a finer k-mesh": 1.9}, "agreement": "The slab's 3 methods with dispersion span 0.15 eV, or 8% of r²SCAN+rVV10's value."}, {"quantity": "reaction energy with all the products on the surface, from the layer and the gas apart", "eV": {"r²SCAN+rVV10": -0.58, "optB88-vdW": -0.55, "rev-vdW-DF2": -0.37, "r²SCAN+rVV10 on a finer k-mesh": -0.56}, "agreement": "The slab's 3 methods with dispersion agree on the sign, and span 0.21 eV, or 36% of r²SCAN+rVV10's value."}], "states": [{"state": "the reaction's top", "energy_eV": 1.4, "lengths_Å": {"Ru176–C195": 3.17, "C195–Ru76": 2.94}, "height_of_its_Ru_above_the_undisturbed_layer's_highest_heavy_atom_Å": 1.8, "bonded_neighbours_Å": {"Ru76": "C149 2.18, C148 2.27, 9 Ru at 2.65 to 2.81", "Ru176": "C197 1.87, C193 1.88, C177 2.09, C178 2.21, C182 2.21, C180 2.25", "C195": "O196 1.15"}, "bader_charges_e": {"Ru76": 0.15, "Ru176": 0.83, "C195": 1.07}, "work_function_eV": 3.58, "dipole_e_Å": 1.37}, {"state": "the products on the surface", "energy_eV": -0.58, "lengths_Å": {"Ru176–C195": 6.9, "C195–Ru76": 2.03}, "height_of_its_Ru_above_the_undisturbed_layer's_highest_heavy_atom_Å": 2.2, "bonded_neighbours_Å": {"Ru76": "C195 2.03, C149 2.18, C148 2.20, 9 Ru at 2.65 to 2.76", "Ru176": "C193 1.87, C197 1.89, C177 2.10, C178 2.18, C182 2.22, C180 2.23", "C195": "O196 1.19, Ru96 2.02, Ru76 2.03"}, "bader_charges_e": {"Ru76": 0.27, "Ru176": 0.78, "C195": 0.68}, "work_function_eV": 3.7, "dipole_e_Å": 1.26}], "positions_Å": {"the reaction's top": "Ru76 12.14 0.75 12.44; Ru176 13.31 0.38 18.33; C177 13.01 0.66 20.38; C178 11.68 0.65 19.79; C179 10.74 1.79 20.00; C180 11.38 -0.51 19.03; C181 10.12 -0.63 18.23; C182 12.38 -1.53 18.93; H183 13.33 1.60 20.82; H184 13.35 -0.21 20.95; H185 9.99 1.88 19.22; H186 10.21 1.66 20.95; H187 11.29 2.73 20.06; H188 9.74 0.33 17.87; H189 9.33 -1.09 18.84; H190 10.28 -1.28 17.36; H191 12.20 -2.32 18.21; H192 12.92 -1.85 19.82; C193 13.83 2.16 18.05; O194 14.17 3.26 17.92; C195 13.19 0.43 15.16; O196 12.55 0.03 16.03; C197 15.05 -0.33 18.37; O198 16.08 -0.78 18.61"}}, {"sort": "scission of one of its C–H bonds", "equation": "Ru(dmbd)(CO)₃ → C₉H₉O₃Ru* + H*, by C–H scission", "outcome": "DFT converged a saddle, which in the learned potential leads from the whole precursor to the products.", "doubts": ["Some of these results are doubtful; see the notes after them."], "values": [{"quantity": "energy of the saddle, from the layer and the gas apart", "eV": {"r²SCAN+rVV10": 1.65, "optB88-vdW": 1.55, "rev-vdW-DF2": 1.82, "r²SCAN+rVV10 on a finer k-mesh": 1.67}, "agreement": "The slab's 3 methods with dispersion agree on the sign, and span 0.27 eV, or 16% of r²SCAN+rVV10's value."}, {"quantity": "barrier, from the bound precursor to the saddle", "eV": {"r²SCAN+rVV10": 2.15, "optB88-vdW": 2.12, "rev-vdW-DF2": 2.19, "r²SCAN+rVV10 on a finer k-mesh": 2.16}, "agreement": "The slab's 3 methods with dispersion span 0.07 eV, or 3% of r²SCAN+rVV10's value."}, {"quantity": "that top less the same reaction's on the clean face, each from its own reactants apart, in its own cell and at its own best site, which needn't be the same one", "eV": {"r²SCAN+rVV10": 5.51, "optB88-vdW": 4.42, "rev-vdW-DF2": 5.0}, "agreement": "The slab's 3 methods with dispersion agree on the sign, and span 1.09 eV, or 20% of r²SCAN+rVV10's value."}, {"quantity": "reaction energy with all the products on the surface, from the layer and the gas apart", "eV": {"r²SCAN+rVV10": 0.93, "optB88-vdW": 0.82, "rev-vdW-DF2": 1.16, "r²SCAN+rVV10 on a finer k-mesh": 0.93}, "agreement": "The slab's 3 methods with dispersion agree on the sign, and span 0.34 eV, or 37% of r²SCAN+rVV10's value."}], "states": [{"state": "the reaction's top", "energy_eV": 1.65, "lengths_Å": {"C179–H185": 1.93, "H185–Ru80": 1.87, "C179–Ru100": 3.66}, "height_of_its_Ru_above_the_undisturbed_layer's_highest_heavy_atom_Å": 2.1, "bonded_neighbours_Å": {"Ru80": "H185 1.87, 9 Ru at 2.56 to 2.76", "Ru100": "9 Ru at 2.56 to 2.76", "C179": "H186 1.08, H187 1.08, C178 1.42", "H185": "Ru80 1.87"}, "bader_charges_e": {"Ru80": 0.06, "Ru100": 0.03, "C179": -0.09, "H185": -0.17}, "moments_muB": {"cell": 0.37, "Ru80": -0.03, "Ru100": 0.03, "C179": 0.24, "H185": 0.0}, "work_function_eV": 4.08, "dipole_e_Å": 0.94}, {"state": "the products on the surface", "energy_eV": 0.93, "lengths_Å": {"C179–H185": 3.89, "H185–Ru80": 1.92, "C179–Ru100": 5.04}, "height_of_its_Ru_above_the_undisturbed_layer's_highest_heavy_atom_Å": 2.6, "bonded_neighbours_Å": {"Ru80": "H185 1.92, 9 Ru at 2.54 to 2.75", "Ru100": "H185 1.87, 9 Ru at 2.55 to 2.76", "C179": "H187 1.08, H186 1.08, C178 1.40", "H185": "Ru100 1.87, Ru79 1.90, Ru80 1.92"}, "bader_charges_e": {"Ru80": 0.08, "Ru100": 0.07, "C179": -0.06, "H185": -0.29}, "moments_muB": {"cell": 0.94, "Ru80": 0.0, "Ru100": 0.0, "C179": 0.48, "H185": 0.0}, "work_function_eV": 3.83, "dipole_e_Å": 1.15}], "notes_on_the_results": {"doubts": ["Its product has a RuC₉H₉O₃ with no bond to the face or the layer. Whether that would stay wasn't calculated.", "The search moved inhibitors by up to 2.1 Å across the face, and the energies include that. No barrier to those moves was calculated, so the layer may block more than this shows."]}}], "not_searched": ["No attack on the inhibitor was searched, since none of the usual sorts suits it and this precursor."], "rates": {"celsius": [150, 250, 350], "gas_pressure_Pa": 10, "log10_collisions_with_a_site_per_second": [4.2, 4.1, 4.1], "the_whole_molecule": {"vibrations": "estimated", "entropy_of_adsorption_J_per_mol_K_at_250_C_and_1_bar": -201, "desorption": {"log10_rate_constant_per_second": {"r²SCAN+rVV10": ["at once", "at once", "at once"], "rev-vdW-DF2": ["at once", "at once", "at once"], "optB88-vdW": ["at once", "at once", "at once"]}}, "log10_share_of_sites_taken_if_it_did_not_react": {"r²SCAN+rVV10": [-9.7, -10.6, -11.2], "rev-vdW-DF2": [-11.2, -11.8, -12.2], "optB88-vdW": [-8.8, -9.9, -10.6], "spread": [2.4, 1.9, 1.6]}}, "reactions": [{"equation": "Ru(dmbd)(CO)₃ → Ru(dmbd)(CO)₂* + CO*", "vibrations": "estimated", "over_its_transition_state_from_the_bound_molecule": {"log10_prefactor_per_second_at_250_C": 12.3, "arrhenius_activation_energy_eV_at_250_C": {"r²SCAN+rVV10": 1.82, "rev-vdW-DF2": 1.89, "optB88-vdW": 1.75}, "log10_rate_constant_per_second": {"r²SCAN+rVV10": [-9.4, -5.2, -2.4], "rev-vdW-DF2": [-10.2, -5.9, -3.0], "optB88-vdW": [-8.5, -4.5, -1.8], "spread": [1.7, 1.4, 1.2]}}, "log10_reverse_rate_constant_per_second": {"r²SCAN+rVV10": [-10.7, -6.2, -3.2], "rev-vdW-DF2": [-10.5, -6.0, -3.0], "optB88-vdW": [-8.6, -4.5, -1.7], "spread": [2.1, 1.7, 1.5]}, "log10_chance_that_a_colliding_molecule_reacts_before_it_leaves": {"r²SCAN+rVV10": [-23.2, -20.0, -17.7], "rev-vdW-DF2": [-25.5, -21.9, -19.3], "optB88-vdW": [-21.5, -18.6, -16.6], "spread": [4.0, 3.3, 2.7]}, "log10_rate_per_site_per_second_if_it_were_the_only_reaction": {"r²SCAN+rVV10": [-19.0, -15.8, -13.6], "rev-vdW-DF2": [-21.3, -17.7, -15.2], "optB88-vdW": [-17.3, -14.4, -12.5], "spread": [4.0, 3.3, 2.7]}}, {"equation": "Ru(dmbd)(CO)₃ → C₉H₉O₃Ru* + H*, by C–H scission", "note": "By r²SCAN+rVV10 at 150 °C its H could return within a second, so its rate holds only if that H is carried off.", "vibrations": "estimated", "over_its_transition_state_from_the_bound_molecule": {"log10_prefactor_per_second_at_250_C": 11.8, "log10_rate_constant_per_second": {"r²SCAN+rVV10": [-11.6, -7.1, -4.1], "rev-vdW-DF2": [-12.1, -7.6, -4.4], "optB88-vdW": [-11.3, -6.9, -3.9], "spread": [0.8, 0.7, 0.5]}}, "log10_rate_per_site_per_second_if_it_were_the_only_reaction": {"r²SCAN+rVV10": [-21.3, -17.8, -15.3], "rev-vdW-DF2": [-23.3, -19.4, -16.7], "optB88-vdW": [-20.1, -16.8, -14.5], "spread": [3.2, 2.6, 2.2]}}]}}, "on_the_layer_with_one_molecule_missing": {"the_layer_alone": {"room_above_the_roomiest_site_Å": 2.9, "work_function_eV": 3.57, "dipole_e_Å": 1.39}, "binding": {"value": {"quantity": "adsorption energy of the whole precursor, which is negative where it binds", "eV": {"r²SCAN+rVV10": -0.55, "optB88-vdW": -0.67, "rev-vdW-DF2": -0.46, "r²SCAN+rVV10 on a finer k-mesh": -0.55}, "agreement": "The slab's 3 methods with dispersion agree on the sign, and span 0.21 eV, or 38% of r²SCAN+rVV10's value."}, "held_by": "no bond or hydrogen bond, going by distances", "shortest_distances_Å": {"its H to an inhibitor's H": 2.18}, "height_of_its_Ru_above_the_undisturbed_layer's_highest_heavy_atom_Å": 3.2, "bader_charge_of_the_bound_molecule_e": -0.02}, "reactions": [{"sort": "scission of its Ru–CO bond", "equation": "Ru(dmbd)(CO)₃ → Ru(dmbd)(CO)₂* + CO*", "outcome": "Its products didn't keep their bonds as DFT relaxed them."}, {"sort": "scission of one of its C–H bonds", "equation": "Ru(dmbd)(CO)₃ → C₉H₉O₃Ru* + H*, by C–H scission"}], "not_searched": ["No attack on the inhibitor was searched, since none of the usual sorts suits it and this precursor."], "rates": {"celsius": [150, 250, 350], "gas_pressure_Pa": 10, "log10_collisions_with_a_site_per_second": [4.2, 4.1, 4.1], "the_whole_molecule": {"vibrations": "estimated", "entropy_of_adsorption_J_per_mol_K_at_250_C_and_1_bar": -201, "desorption": {"log10_rate_constant_per_second": {"r²SCAN+rVV10": ["at once", "at once", "at once"], "rev-vdW-DF2": ["at once", "at once", "at once"], "optB88-vdW": [11.7, "at once", "at once"]}}, "log10_share_of_sites_taken_if_it_did_not_react": {"r²SCAN+rVV10": [-9.0, -10.1, -10.8], "rev-vdW-DF2": [-10.1, -11.0, -11.5], "optB88-vdW": [-7.5, -8.9, -9.8], "spread": [2.6, 2.1, 1.7]}}, "reactions": [{"equation": "Ru(dmbd)(CO)₃ → C₉H₉O₃Ru* + H*, by C–H scission"}]}}, "run_times": ["annealing of the layer with the learned potential PET-MAD and D3(BJ), 2 runs (160 to 175 atoms): 296 to 1,172 s each on 16 vCPUs (AMD EPYC, Intel Xeon).", "search for the precursor's poses on the layer with the learned potential PET-MAD and D3(BJ), 2 runs (183 to 198 atoms): 937 to 1,151 s each on 16 vCPUs (AMD EPYC).", "search for the precursor's reaction in the layer with the learned potential PET-MAD and D3(BJ), 4 runs (183 to 198 atoms): 2,207 to 4,834 s each on 16 vCPUs (AMD EPYC, Intel Xeon).", "r²SCAN+rVV10 relaxation of a molecule in the DFT code, with the learned potential PET-MAD choosing the steps (23 atoms): 43 s on 16 vCPUs (AMD EPYC).", "r²SCAN+rVV10 single point of a molecule in the DFT code, with a search for lower electronic states, 2 runs (23 atoms): 45 to 46 s each on 16 vCPUs (AMD EPYC).", "r²SCAN+rVV10 relaxation, with the learned potential PET-MAD choosing the steps, 18 runs (160 to 198 atoms): 80 to 3,069 s each on 16 vCPUs (AMD EPYC, Intel Xeon).", "anneals by molecular dynamics, and relaxations with a learned potential, and not DFT, 10 runs (183 to 198 atoms): 148 to 187 s each on one shared H100.", "r²SCAN+rVV10 single point, with a search for lower electronic states, 13 runs (160 to 198 atoms): 1,768 to 12,165 s each on 16 vCPUs (AMD EPYC, Intel Xeon).", "r²SCAN+rVV10 search for a saddle in the DFT code, with the learned potential PET-MAD choosing the steps, 8 runs (183 to 198 atoms): 627 to 10,908 s each on 16 vCPUs (AMD EPYC, Intel Xeon).", "r²SCAN+rVV10 relaxation, with the learned potential PET-MAD choosing the steps, 2 runs (183 to 198 atoms): 2,214 to 2,364 s each on 32 vCPUs (Intel Xeon).", "r²SCAN+rVV10 single point, with a search for lower electronic states, 2 runs (183 to 198 atoms): 895 to 1,127 s each on 32 vCPUs (AMD EPYC, Intel Xeon).", "rev-vdW-DF2 single point, with a search for lower electronic states, 10 runs (160 to 198 atoms): 938 to 2,369 s each on 16 vCPUs (AMD EPYC, Intel Xeon).", "optB88-vdW single point, with a search for lower electronic states, 10 runs (160 to 198 atoms): 1,019 to 2,488 s each on 16 vCPUs (AMD EPYC, Intel Xeon).", "r²SCAN+rVV10 single point, with a search for lower electronic states, 13 runs (160 to 198 atoms): 1,353 to 5,549 s each on 60 vCPUs (Intel Xeon).", "rev-vdW-DF2 single point of a molecule in the DFT code, with a search for lower electronic states (23 atoms): 19 s on 16 vCPUs (AMD EPYC).", "optB88-vdW single point of a molecule in the DFT code, with a search for lower electronic states (23 atoms): 19 s on 16 vCPUs (AMD EPYC).", "rev-vdW-DF2 single point, with a search for lower electronic states, 3 runs (183 to 198 atoms): 547 to 1,657 s each on 32 vCPUs (AMD EPYC, Intel Xeon).", "optB88-vdW single point, with a search for lower electronic states, 3 runs (183 to 198 atoms): 682 to 1,641 s each on 32 vCPUs (AMD EPYC, Intel Xeon).", "r²SCAN+rVV10 held relaxation, with the learned potential PET-MAD choosing the steps (183 atoms): 796 s on 16 vCPUs (Intel Xeon)."]}